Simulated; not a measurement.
{"formula": "C20H28CoNa2O26", "space_group": "P-1", "property": "surface energy and band edges", "of": {"face": "(1 1 0)", "termination": "HO3, with CH5O at 0.22 Å beneath it as cut"}, "method": {"name": "r²SCAN+U+rVV10 (U = 2.3 eV on Co) on a slab, with HSE06 for the band edges that are marked so", "program": "dft", "known_error": "Magnets with a gap are untested, and on ten faces of other crystals ionisation energies were on average 0.8 eV too low in r²SCAN and 0.4 eV off in HSE06, and up to 1.7 and 1.1 too low. No slab in those tests had a U."}, "notes": ["The slab was started in the crystal's magnetic order, and no other was tried at the face.", "Layers, chains or molecules can stay where the learned potential left them, with forces under the limit, so the outer atoms' moves are unsure.", "The moments are sizes, for each element's outermost atoms, however deep those lie. Each is within a sphere whose radius is about 0.4 of its atom's shortest bond, so a change in that bond at the face changes the value by that alone.", "The cut breaks only hydrogen bonds, 5.1 H···O (1.69 to 1.83 Å) per nm², for the two new faces together.", "The slab is bare and stoichiometric. A learned potential (PET-OMat) chose its cut and starting positions, from which r²SCAN+U+rVV10 relaxed it, with its middle held. A reconstruction may have been missed.", "The remaining notes are on the crystal's structure and ground state.", "In our tests on oxides, the gap in r²SCAN with a U missed measured ones by 0.5 eV on average, and was about as often too wide as too narrow.", "r²SCAN+U+rVV10 can choose the wrong magnetic order, or give one to a crystal that really has none.", "With a U, an order of the d orbitals can distort a crystal far more than it really does."], "caution": "Some of these results are doubtful; see the notes after them.", "values": {"surface_energy_J_per_m2": 0.2, "ionisation_energy_eV": 6.17, "electron_affinity_eV": 4.15, "ionisation_energy_hse06_eV": 6.68, "electron_affinity_hse06_eV": 3.83, "gap_at_face_eV": 2.02, "tensile_surface_stress_averaged_over_directions_N_per_m": 0.0, "outer_atoms_move_out_from_slab_middle_A": {"O": {"least": -0.16, "greatest": -0.01}, "H": -0.09}, "moment_within_spheres_of_topmost_atoms_μB": {"Co": 2.63}, "their_moment_within_spheres_in_the_crystal_μB": {"Co": 2.64}}, "structure": {"cell": {"a": 7, "b": 10.229, "c": 10.647, "alpha": 86.66, "beta": 71.75, "gamma": 78.1}, "sites": [["Na", "2i", 0.3179, 0.6727, 1], ["Co", "1a", 0, 0, 0], ["H", "2i", 0.0364, 0.1601, 0.5019], ["H", "2i", 0.0409, 0.0611, 0.7399], ["H", "2i", 0.0606, 0.2265, 0.0773], ["H", "2i", 0.1227, 0.4982, 0.7484], ["H", "2i", 0.1391, 0.2243, 0.9212], ["H", "2i", 0.2125, 0.9368, 0.7403], ["H", "2i", 0.2377, 0.3994, 0.0766], ["H", "2i", 0.2928, 0.0646, 0.2543], ["H", "2i", 0.3122, 0.3985, 0.9235], ["H", "2i", 0.3337, 0.9388, 0.0772], ["H", "2i", 0.3704, 0.5013, 0.2674], ["H", "2i", 0.4091, 0.9394, 0.9215], ["H", "2i", 0.4585, 0.9377, 0.2552], ["H", "2i", 0.4637, 0.8415, 0.504], ["C", "2i", 0.0388, 0.2784, 0.3286], ["C", "2i", 0.1089, 0.6131, 0.5781], ["C", "2i", 0.1321, 0.722, 0.3431], ["C", "2i", 0.1775, 0.4988, 0.6417], ["C", "2i", 0.1812, 0.6141, 0.4383], ["C", "2i", 0.3115, 0.3853, 0.5776], ["C", "2i", 0.3152, 0.5006, 0.3742], ["C", "2i", 0.3628, 0.2754, 0.6706], ["C", "2i", 0.3831, 0.3861, 0.4378], ["C", "2i", 0.4692, 0.7204, 0.6575], ["O", "2i", 0.0197, 0.8373, 0.3894], ["O", "2i", 0.0311, 0.2019, 0.9986], ["O", "2i", 0.093, 0.3025, 0.2082], ["O", "2i", 0.0961, 0.9977, 0.7981], ["O", "2i", 0.1035, 0.1664, 0.3752], ["O", "2i", 0.1975, 0.6999, 0.224], ["O", "2i", 0.2974, 0.2992, 0.7914], ["O", "2i", 0.3032, 0.9122, 0.9986], ["O", "2i", 0.3272, 0.4372, 0.0004], ["O", "2i", 0.4047, 0.0005, 0.1954], ["O", "2i", 0.4047, 0.8365, 0.6122], ["O", "2i", 0.4109, 0.6964, 0.7758], ["O", "2i", 0.4701, 0.1625, 0.6233]], "relaxed_in": "r²SCAN+U+rVV10 (U = 2.3 eV on Co)", "starting_structure": "a measured one from the Crystallography Open Database", "slab": {"atoms": 231, "thickness_A": 18.1, "surface_cell": {"a": 10.65, "b": 11.14, "gamma": 98.2}}}, "ground_state": {"method": "r²SCAN+U+rVV10", "program": "dft", "energy_above_hull_meV_per_atom": 89, "magnetic_order": "ferromagnetic", "kind_of_order_is_decided_in_this_method": false}, "notes_on_the_results": {"notes": ["In HSE06 the crystal and the slab may have their open shells in different states, so its band edges are less sure.", "In the slab's middle, the orbitals that have a U started from the crystal's own filling. Near its faces they went on from a thinner slab's, which had started from that too. The free atoms were slightly shaken. Some or all of the outer Co ions ended in another filling than the crystal's. The outer ions' other fillings weren't searched, and one may lie lower.", "The remaining notes are on the crystal's structure and ground state.", "Its volume ends 6% smaller than in the measured structure from which it began. The calculation leaves out thermal and zero-point expansion.", "The crystal's relaxation began in space group C2/m with 77 atoms in the primitive cell, and didn't keep that symmetry.", "The magnetic order is undecided, since the lowest states are too close to rank with confidence. The spins lie 7.0 Å or more apart and hardly couple, so they would be paramagnetic at all but the lowest temperatures."]}, "run_times": {"this_property": ["The learned potential PET-OMat, first guess at the structure, which DFT may not use (77 atoms): 73 s on 4 vCPUs (AMD EPYC).", "The learned potential PET-OMat, screening and relaxations of candidate slabs, 4 runs: from 9 s (at most 96 atoms) to 24 min (at most 200 atoms, 8 faces) on 16 vCPUs (AMD EPYC), summing to 38 min.", "r²SCAN+U+rVV10 relaxation in a fixed cell, 6 runs (spin-polarised): from 2.1 min (77 atoms, 16 k-points, 8 steps) to 19 min (154 atoms, 4 k-points, cell with vacuum, 12 steps) on 16 vCPUs (Intel Xeon), summing to 58 min.", "r²SCAN+U+rVV10 single point, 8 runs (spin-polarised): from 37 s (77 atoms, 20 k-points) to 5.3 min (231 atoms, 4 k-points, cell with vacuum) on 16 vCPUs (Intel Xeon), summing to 19 min.", "r²SCAN+U+rVV10 single point with band energies, 3 runs (spin-polarised): from 30 s (77 atoms, 12 k-points, bands at 1 k-point) to 13 min (231 atoms, 4 k-points, bands at 14 k-points, cell with vacuum) on 16 vCPUs (Intel Xeon), summing to 23 min.", "HSE06 single point with band energies (77 atoms, 12 k-points, bands at 1 k-point, spin-polarised): 77 s on 32 vCPUs (AMD EPYC).", "HSE06 single point, 2 runs (154 atoms, 4 k-points, spin-polarised, cell with vacuum): 17 to 23 min each on 16 vCPUs (Intel Xeon).", "Together these used 48 vCPU-hours.", "These runs were for 2 cuts of its faces together."]}}